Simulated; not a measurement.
{"formula": "ScAg8", "space_group": "I4/mmm", "property": "orbital make-up of the electronic states", "method": {"name": "r²SCAN, with Löwdin's projections of the states", "program": "our DFT code", "known_error": "In our tests on 61 crystals, our DFT code and VASP agreed within 0.05 eV on a centre and 1 point on a share nine times in ten, but another choice of orbitals often changes a share by 10 to 60% of itself, and typically moves a centre by 0.1 eV, or by 0.3 for an early metal's d and 0.7 for a metal's p."}, "notes": ["Our DFT code projects the states on free atoms' orbitals, made orthogonal by Löwdin's method, and our own script averages over energy, so counts and shares are approximate.", "A shell's centre is the mean energy of the middle 80% of its filled states, over all its element's atoms, and its marks are the means around their 10% and 90% points. Its count includes its share of the bonds, so a formally empty shell has one too.", "Energies are from the Fermi level, and states are counted down to −12 eV, or −17 for Sc 3d. A shell may have gaps between its marks, so its centre is a mean and needn't be a level. Weight in a distant band can pull a mark far out, and the centre too.", "Densities of states are of both spins, and are converged to about 5%, except beside narrow peaks and in dips. Those at the Fermi level are averaged over about 0.1 eV, so beside a steep edge they take in its tail.", "The d shell of Sc is wide enough to take in part of the neighbours' states, so its weight in the filled states and at the Fermi level can be too high."], "caution": "Some of these results are doubtful; see the notes after them.", "values": {"filled_shells": {"Sc 3d": {"electrons_per_atom": 1.8, "centre_eV": -2.45, "lower_mark_eV": -6.0, "upper_mark_eV": -0.2}, "Ag 4d": {"electrons_per_atom": 9.8, "centre_eV": -4.98, "lower_mark_eV": -6.3, "upper_mark_eV": -3.7}}, "states_at_the_fermi_level_per_eV_per_atom": 0.4, "mean_states_per_eV_per_atom_in_ranges_from_the_fermi_level": {"−1.5 to 0 eV": 0.29, "−0.3 to 0 eV": 0.38, "0 to 0.3 eV": 0.5, "0 to 1.5 eV": 0.55}, "shares_at_the_fermi_level_percent": {"Sc 3d": 33, "Ag 4d": 11, "the rest": 55}, "states_at_the_fermi_level_per_eV_per_atom_of_its_element": {"Sc 3d": 1.22, "Ag 4d": 0.051}}, "structure": {"cell": {"a": 8.753, "c": 4.161}, "sites": [["Sc", "2a", 0, 0, 0], ["Ag", "8h", 0.3324, 0.3324, 0], ["Ag", "8i", 0.3341, 0, 0]], "relaxed_in": "r²SCAN", "starting_structure": "a calculated one from the Alexandria database"}, "ground_state": {"method": "r²SCAN", "program": "our DFT code", "energy_above_hull_meV_per_atom": 56, "magnetic_order": "none"}, "notes_on_the_results": {"notes": ["Within 1.5 eV of the Fermi level the density of states, per eV and atom and averaged over about 0.1 eV, is highest (0.87) at +0.95 eV. It stays above half of that from +0.03 to +1.18 eV. Within 1.5 eV of the Fermi level it is lowest (0.20) at −1.00 eV.", "The rest of the states lies in shells that aren't named, such as most elements' outer s, or in no orbital, as between the atoms. At the Fermi level it is so large that the named shells are a poor description. Most metals' empty p shells aren't projected on, so their neighbours' counts and shares take in part of that weight.", "The remaining notes are on the crystal's structure and ground state.", "The crystal's relaxation moved far from the starting structure."]}, "run_times": {"this_property": ["Our DFT code, r²SCAN single point with density of states (9 atoms, 10×10×10 k-mesh, 18×18×18 k-mesh for the density of states): 21 s on 16 vCPUs (AMD EPYC)."]}}